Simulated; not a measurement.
{"formula": "Li2NiRhO4", "space_group": "P2/m", "property": "magnetic ground state among collinear orders", "method": {"name": "r²SCAN+U (U = 2.4 eV on Ni)", "program": "dft", "known_error": "On oxides and halides with a U in our tests, it told rightly whether a magnet has a net moment or is an antiferromagnet in 158 of 184, missed measured ordered moments by 0.3 μB on average, and gave an order to 10 of 11 that really have none. Its competing phases and elements may have used any of our builds. Put on one zero, their energies agreed within 0.13 meV per atom in nine of ten, but about one magnetic run in fifty ended in another state."}, "notes": ["The moments are spins alone, and a site's is that within a sphere whose radius is about 0.4 of its atom's shortest bond. That holds only a third to three quarters of a 4d or 5d ion's spin.", "A label such as O1 counts that element's sites, in the structure's order.", "The polarisation is averaged over about 0.1 eV."], "caution": "Some of these results are doubtful; see the notes after them.", "values": {"magnetic_order": "ferrimagnetic", "kind_of_order_is_decided_in_this_method": true, "net_moment_μB_per_formula_unit": 1.0, "magnetisation_T": 0.16, "site_moments_μB": {"Ni": 1.55, "Rh": -0.39, "O1": -0.08}, "spin_polarisation_at_fermi_level_percent": 100, "whole_band_gap_of_the_insulating_spin_eV": 2.28, "list_of_orders": [{"order": "parallel spins on Ni with Rh opposed", "energy_meV_per_magnetic_atom": 0}, {"order": "spins opposed in none of the Ni–Ni pairs at 2.96 Å, all at 5.04 Å and none at 5.15 Å", "energy_meV_per_magnetic_atom": 8.9}, {"order": "spins opposed in all of the Ni–Ni pairs at 2.96 Å, all at 5.04 Å and all at 5.15 Å (no moment on Rh)", "energy_meV_per_magnetic_atom": 42}, {"order": "spins opposed in all of the Ni–Ni pairs at 2.96 Å, none at 5.04 Å and all at 5.15 Å (0.3 μB on Rh)", "energy_meV_per_magnetic_atom": 50}]}, "structure": {"cell": {"a": 5.037, "b": 2.962, "c": 5.155, "beta": 110.21}, "sites": [["Li", "1a", 0, 0, 0], ["Li", "1f", 0, 0.5, 0.5], ["Ni", "1e", 0.5, 0.5, 0], ["Rh", "1g", 0.5, 0, 0.5], ["O", "2m", 0.2784, 0, 0.7533], ["O", "2n", 0.261, 0.5, 0.2627]], "relaxed_in": "r²SCAN+U (U = 2.4 eV on Ni)", "starting_structure": "a calculated one, made by putting other elements into a structure from the Materials Project or the Crystallography Open Database and relaxing it with the learned potential PET-OMat"}, "ground_state": {"method": "r²SCAN+U", "program": "dft", "energy_above_hull_meV_per_atom": 2}, "notes_on_the_results": {"notes": ["By their coarse meshes of k-points, the list's energies can be several meV off.", "This is the lowest state found from 12 collinear starts. The list's distances and energies, per Ni, are from rougher runs with fewer k-points, on the structure relaxed from parallel spins. With the two compared states relaxed and with the full k-points, the best other state whose large spins aren't parallel lies 9.9 meV per Ni higher. The list leaves out further states, from +60 up.", "The electrons with a U may settle in several states, and this is the lowest that a search found in this cell.", "It is a half-metal, with its gap in the minority spin.", "The crystal comes out as a metal with its U, which suits insulators: a U favours moments, and an order of charges or orbitals that would open a gap can be missed.", "The ground state leaves out spin–orbit coupling, which is strong on Rh, and can change or remove the moments, and with them the order and any gap."]}}